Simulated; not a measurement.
{"formula": "Hf4AgAu", "space_group": "P4/mmm", "property": "orbital make-up of the electronic states", "method": {"name": "r²SCAN, with Löwdin's projections of the states", "program": "our DFT code", "known_error": "In our tests on 61 crystals, our DFT code and VASP agreed within 0.05 eV on a centre and 1 point on a share nine times in ten, but another choice of orbitals often changes a share by 10 to 60% of itself, and typically moves a centre by 0.1 eV, or by 0.3 for an early metal's d and 0.7 for a metal's p."}, "notes": ["Our DFT code projects the states on free atoms' orbitals, made orthogonal by Löwdin's method, and our own script averages over energy, so counts and shares are approximate.", "A shell's centre is the mean energy of the middle 80% of its filled states, over all its element's atoms, and its marks are the means around their 10% and 90% points. Its count includes its share of the bonds, so a formally empty shell has one too.", "Energies are from the Fermi level, and states are counted down to −12 eV, or −17 for Hf 5d. A shell may have gaps between its marks, so its centre is a mean and needn't be a level. Weight in a distant band can pull a mark far out, and the centre too.", "Densities of states are of both spins, and are converged to about 5%, except beside narrow peaks and in dips. Those at the Fermi level are averaged over about 0.1 eV, so beside a steep edge they take in its tail.", "The rest of the states lies in shells that aren't named, such as most elements' outer s, or in no orbital, as between the atoms. Most metals' empty p shells aren't projected on, so their neighbours' counts and shares take in part of that weight.", "These states are calculated without spin–orbit coupling, which would split Au 5d and Hf 5d."], "structure": {"cell": {"a": 3.218, "c": 11.811}, "sites": [["Hf", "2g", 0, 0, 0.3389], ["Hf", "2h", 0.5, 0.5, 0.1654], ["Ag", "1a", 0, 0, 0], ["Au", "1d", 0.5, 0.5, 0.5]], "relaxed_in": "r²SCAN", "starting_structure": "a calculated one from the Alexandria database"}, "values": {"filled_shells": {"Hf 5d": {"electrons_per_atom": 3.1, "centre_eV": -1.83, "lower_mark_eV": -5.1, "upper_mark_eV": -0.6}, "Ag 4d": {"electrons_per_atom": 9.7, "centre_eV": -5.44, "lower_mark_eV": -6.0, "upper_mark_eV": -4.4}, "Au 5d": {"electrons_per_atom": 9.5, "centre_eV": -5.39, "lower_mark_eV": -6.2, "upper_mark_eV": -3.8}}, "states_at_the_fermi_level_per_eV_per_atom": 0.32, "mean_states_per_eV_per_atom_in_ranges_from_the_fermi_level": {"−1.5 to 0 eV": 0.86, "−0.3 to 0 eV": 0.41, "0 to 0.3 eV": 0.27, "0 to 1.5 eV": 0.7}, "shares_at_the_fermi_level_percent": {"Hf 5d": 59, "Au 5d": 2, "Ag 4d": 2, "the rest": 38}, "states_at_the_fermi_level_per_eV_per_atom_of_its_element": {"Hf 5d": 0.28, "Ag 4d": 0.03, "Au 5d": 0.043}}, "ground_state": {"method": "r²SCAN", "program": "our DFT code", "energy_above_hull_meV_per_atom": 0, "magnetic_order": "none"}, "notes_on_the_results": {"notes": ["Within 1.5 eV of the Fermi level the density of states, per eV and atom and averaged over about 0.1 eV, is highest (1.31) at −0.95 eV. It stays above half of that from −1.78 to −0.48 eV, which reaches beyond those 1.5 eV. Within 1.5 eV of the Fermi level it is lowest (0.26) at +0.20 eV."]}, "run_times": {"this_property": ["Our DFT code, r²SCAN single point with density of states (6 atoms, 363 k-points, 2,400-point k-mesh for the density of states): 49 s on 4 vCPUs (AMD EPYC)."]}}